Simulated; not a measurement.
{"fragment": "CH2C(CH2)CHO", "formula": "C4H5O", "face": "Ru(10-11)", "about": "Part of a network of reactions for the thermal atomic layer deposition of Ru on itself. The slab was cut from the crystal at rev-vdW-DF2's lattice (a = 2.711, c = 4.276 Å), and is 6.5 Å thick, with its lowest 50% of atoms held. In rev-vdW-DF2 its surface energy is 10% above that of the lowest face that was tried, (0001). In rev-vdW-DF2's tests of this slab with Cl, CO and an adatom, a finer k-mesh than the energies' moved an energy of adsorption by up to 0.02 eV (1.0%), a wider cell (where the site was the same) by 0.008 eV (0.4%), and more held layers by 0.09 eV (4.8%), where the percentages are of those energies' mean size.", "method": "Plane-wave PAW DFT. rev-vdW-DF2 made the structures and vibrations, from starts that learned potentials proposed, and r²SCAN+rVV10, optB88-vdW and RPBE are single points on those structures. optB88-vdW is close kin to rev-vdW-DF2, so their agreement shows little, and RPBE has no dispersion, so it binds large fragments too weakly. A star marks what is adsorbed. Each fragment is alone in its cell on a clean face, where a film that grows is crowded and rough. Energies are electronic, with no zero-point energy unless they say so. The slab is Ru56, with its lowest 28 atoms held, in a cell of 0.93 nm² by 22.5 Å, with a dipole correction. Its k-mesh is 2×2 shifted for structures and 3×3 for energies, which are extrapolated from a Gaussian smearing of 0.2 eV. Each energy had a search for lower electronic states. rev-vdW-DF2's also tested for a magnet, and the other methods have spin only where it found one. Free molecules and solids were relaxed in rev-vdW-DF2 too, in cells and meshes of their own, and each method has one cutoff for them and the slab. Atoms count as bonded within 1.22 times the sum of their covalent radii plus 0.1 Å, and hollows of different stacking aren't told apart. Wavenumbers are with the slab held still, so by the reduced mass the stretch of a bond to one of its atoms is too low, by up to about half where that atom is much the lighter.", "search": "The learned potential PET-MAD relaxed 112 starts, which were made by docking it at random sites. It then tried 96 changes to the lowest. Another learned potential relaxed 144 more starts. DFT relaxed 5 of the proposed structures.", "known_errors": ["Against 9 binding energies of H, O and small molecules on Ru, Rh and Ir, derived from measurements, the mean absolute error was 0.33 eV (29% of the mean size) in rev-vdW-DF2, 0.49 (43%) in r²SCAN+rVV10, 0.33 (29%) in optB88-vdW and 0.29 (25%) in RPBE. In rev-vdW-DF2, all of them were too strong. RPBE's error is mostly that of NH₃ and two alkanes, which it binds too weakly or not at all. In rev-vdW-DF2, 7 differences between them of over 0.2 eV (0.61 on average) were 25% off, and 100% had the right sign. So rev-vdW-DF2 missed our pass mark (0.2 eV and 25%, with differences under 50% off and 85% right in sign). Trends between faces are barely tested. No measured case had a halogen, a precursor or a large ligand, or was on Mo or a compound.", "A random 75 early fragments were searched again, about three times as hard and from another seed. In rev-vdW-DF2 that found a state over 0.1 eV lower (3% of a mean formation energy) in 6 of them, by at most 0.8 eV. The larger ones among them had had about 50 to 65 starts on PET-MAD, where later ones have 112."], "first_starts_that_became_something_else_on_PET-MAD": {"CH2C(CH2)CO* + H*": 5, "CH2C(CH)CHO* + H*": 2, "cyclo[C(CH2)CH(O)CH2]*": 1, "cyclo[C(CHO)CH2CH2]*": 1}, "formation_energy_eV": {"reaction": "4 CH4(g) + H2O(g) → CH2C(CH2)CHO* + 6.5 H2(g)", "rev-vdW-DF2": 2.48, "r²SCAN+rVV10": 2.72, "optB88-vdW": 2.58, "RPBE": 4.66, "range": "2.18 eV, 70% of their mean size (0.24 eV without RPBE)", "signs": "agree"}, "in_rev-vdW-DF2": {"bonded": "C to 2 Ru (×2); C to 1 Ru (×2); O to 2 Ru", "bonds_to_the_slab_Å": {"C1–Ru(s)": [2.27, 2.3], "C4–Ru(s)": [2.43, 2.51], "C5–Ru(s)": [2.15], "C8–Ru(s)": [2.1], "O10–Ru(s)": [2.15, 2.26]}, "own_bonds_Å": {"C1–C4": 1.48, "C4–C5": 1.45, "C4–C8": 1.47, "C8–O10": 1.39}, "bader_charge_e": -0.91, "bader_charges_e": {"C1": -0.27, "C4": -0.09, "C5": -0.17, "C8": 0.4, "O10": -0.99}, "work_function_eV": {"clean": 5.2, "with_it": 4.62}, "d_band_centre_of_the_bonded_atoms_when_clean_eV": -1.38, "largest_move_of_a_slab_atom_Å": 0.1, "wavenumbers_cm-1": "121 161 191 290 312 356 369 382 437 481 553 571 689 777 836 912 955 972 994 1038 1191 1267 1300 1321 1401 2689 2796 2973 2975 3056", "poses_and_their_eV_above_it_on_the_structures_mesh": [["C to 2 Ru (×2); C to 1 Ru (×2); O to 2 Ru", 0.0], ["C to 1 Ru (×3); O to 1 Ru", 0.03], ["C to 2 Ru (×2); C to 1 Ru (×2); O to 2 Ru", 0.04], ["C to 1 Ru (×4); O to 2 Ru", 0.07], ["C to 1 Ru (×2); C to 2 Ru (×2); O to 2 Ru", 0.08]], "structure_Å": "C1 0.00 0.00 1.67; H2 -0.44 -0.94 2.11; H3 -0.50 0.84 2.23; C4 1.48 0.05 1.72; C5 2.16 1.32 1.89; H6 3.17 1.27 2.29; H7 1.56 2.13 2.32; C8 2.23 -1.22 1.72; H9 1.79 -2.04 2.30; O10 3.62 -1.20 1.72; Ru(s) -0.81 -1.35 0.03; Ru(s) -0.79 1.41 0.04; Ru(s) 1.84 -1.35 -0.34; Ru(s) 1.89 1.42 -0.24; Ru(s) 4.17 -0.01 0.01; Ru(s) 4.12 -2.66 0.07"}, "run_times": ["a search for a fragment's poses with the learned potential PET-MAD (66 atoms): 327 s on 16 vCPUs (AMD EPYC).", "relaxations with a learned potential, and not DFT (66 atoms): 20 s on one shared H100.", "rev-vdW-DF2 relaxation of a slab, 6 runs (56 to 66 atoms): 27 to 218 s each on 16 vCPUs (AMD EPYC, Intel Xeon).", "rev-vdW-DF2 single point on a slab, with a search for lower electronic states, 4 runs (56 to 66 atoms): 19 to 224 s each on 16 vCPUs (AMD EPYC).", "r²SCAN+rVV10 single point on a slab, with a search for lower electronic states, 2 runs (56 to 66 atoms): 126 to 134 s each on 16 vCPUs (AMD EPYC).", "optB88-vdW single point on a slab, with a search for lower electronic states, 2 runs (56 to 66 atoms): 45 to 51 s each on 16 vCPUs (AMD EPYC).", "RPBE single point on a slab, with a search for lower electronic states, 2 runs (56 to 66 atoms): 49 to 65 s each on 16 vCPUs (Intel Xeon).", "rev-vdW-DF2 force constants of an adsorbate by finite differences in the DFT code, 2 runs (66 atoms): 430 to 481 s each on 16 vCPUs (Intel Xeon)."]}